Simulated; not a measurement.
{"formula": "Ru2AsP3", "space_group": "Pm", "property": "Raman spectrum", "method": {"name": "harmonic modes at Γ, from force constants, Born charges and Raman tensors by perturbation theory in r²SCAN, with Placzek's formula for a powder's areas at 532 nm and 300 K, off resonance", "program": "The DFT code, with our own scripts for the modes, their symmetries and their areas", "known_error": "In our tests on 40 insulators, half of 110 measured Raman lines were met within 1.4%, and nine in ten within 7%; the line of largest area was the one that is measured strongest in 8 of 10 crystals (whose spectra we took from memory), and no efficiency was set against a measured one."}, "notes": ["Strongest means of largest area. Widths aren't calculated, and a narrow line may stand taller.", "Only a few kinds of bond are examined in naming a mode's motion, so it may also stretch others.", "Stability away from Γ wasn't calculated."], "caution": "Some of these results are doubtful; see the notes after them.", "values": {"lines_allowed_by_symmetry": 15, "strongest_line_cm-1": 398, "strongest_line_percent_of_area": 22, "strongest_line_efficiency_1e-9_per_cm_per_sr": 2600, "total_efficiency_1e-9_per_cm_per_sr": 12000, "lines": [{"frequency_cm-1": 159, "symmetry": "A″", "area_percent_of_strongest": 9, "kinetic_energy_and_motion": "As 75%"}, {"frequency_cm-1": 193, "symmetry": "A″", "area_percent_of_strongest": "<1", "kinetic_energy_and_motion": "Ru 95%"}, {"frequency_cm-1": 194, "symmetry": "A′", "area_percent_of_strongest": 2, "kinetic_energy_and_motion": "Ru 55%, As 27%, P 18%"}, {"frequency_cm-1": 208, "symmetry": "A′", "area_percent_of_strongest": 3, "kinetic_energy_and_motion": "Ru 76%, As 21%"}, {"frequency_cm-1": 232, "symmetry": "A″", "area_percent_of_strongest": 19, "kinetic_energy_and_motion": "P 84%"}, {"frequency_cm-1": 245, "symmetry": "A′", "area_percent_of_strongest": 68, "kinetic_energy_and_motion": "Ru 66%, As 30%"}, {"frequency_cm-1": 265, "symmetry": "A″", "area_percent_of_strongest": 29, "kinetic_energy_and_motion": "P 98%"}, {"frequency_cm-1": 271, "symmetry": "A′", "area_percent_of_strongest": 27, "kinetic_energy_and_motion": "P 55%, As 29%, Ru 16%"}, {"frequency_cm-1": 283, "symmetry": "A″", "area_percent_of_strongest": 22, "kinetic_energy_and_motion": "P 78%, Ru 22%"}, {"frequency_cm-1": 298, "symmetry": "A′", "area_percent_of_strongest": 21, "kinetic_energy_and_motion": "Ru 39%, As 34%, P 28%"}, {"frequency_cm-1": 338, "symmetry": "A′", "area_percent_of_strongest": 5, "kinetic_energy_and_motion": "P 72%, Ru 28%"}, {"frequency_cm-1": 398, "symmetry": "A′", "area_percent_of_strongest": 100, "kinetic_energy_and_motion": "P 91%; stretches As–P"}, {"frequency_cm-1": 413, "symmetry": "A′", "area_percent_of_strongest": 58, "kinetic_energy_and_motion": "P 91%"}, {"frequency_cm-1": 440, "symmetry": "A′", "area_percent_of_strongest": 95, "kinetic_energy_and_motion": "P 94%; stretches P–P"}, {"frequency_cm-1": 479, "symmetry": "A′", "area_percent_of_strongest": 4, "kinetic_energy_and_motion": "P 95%"}], "optical_modes_by_where_symmetry_allows_them": {"Raman and infrared": "10A′ + 5A″"}, "mean_electronic_permittivity": 18.06}, "structure": {"cell": {"a": 5.197, "b": 2.923, "c": 5.98, "beta": 90.81}, "sites": [["Ru", "1a", 0, 0, 0], ["Ru", "1b", 0.4843, 0.5, 0.5135], ["As", "1a", 0.8341, 0, 0.3807], ["P", "1a", 0.1681, 0, 0.6423], ["P", "1b", 0.332, 0.5, 0.134], ["P", "1b", 0.6586, 0.5, 0.882]], "relaxed_in": "r²SCAN", "starting_structure": "a calculated one from the Open Quantum Materials Database"}, "ground_state": {"method": "r²SCAN", "program": "dft", "energy_above_hull_meV_per_atom": 14, "magnetic_order": "none"}, "notes_on_the_results": {"notes": ["The line at 440 cm⁻¹ is 95% as strong as the strongest, so a small error could make them change places.", "In the vibration at 398 cm⁻¹, with the largest move of an atom taken as 0.1 Å, the first-order changes of length include +0.10 Å for P–P (2.29 Å long), +0.12 Å for As–P (2.32 Å long) and −0.07 to 0.00 Å for Ru–P (2.32 to 2.40 Å long, and changing most at 2.32).", "For the three strongest lines, the sites with at least 15% of the kinetic energy are: P1 (55%), P3 (19%) and P2 (16%) in the A′ line at 398 cm⁻¹; P2 (34%), P3 (32%) and P1 (28%) in the A′ line at 440 cm⁻¹; Ru1 (43%), As (30%) and Ru2 (22%) in the A′ line at 245 cm⁻¹. An element's sites are numbered in the structure's order.", "With a least direct gap of only 1.04 eV in r²SCAN, the Raman strengths are rough, and in our test a gap of 1.2 eV gave ZnO the wrong strongest line. They grow fast as a gap narrows, so any error in the gap shows in them, and a laser of 2.33 eV that is near the real gap, or above it, gives other strengths, by resonance.", "Polar modes are given at their transverse frequencies, with only the Raman area that is scattered within about 15 cm⁻¹ of those. Their longitudinal and oblique waves scatter at other frequencies, up to 485 cm⁻¹, and are left out of the lines, the total and the shares.", "The remaining notes are on the crystal's structure and ground state.", "In r²SCAN, a gap as narrow as this crystal's is often half the real one, or less."]}, "run_times": {"this_property": ["r²SCAN DFPT Γ-point phonons, permittivity and Born charges with their ground state (6 atoms, 240 k-points, further k-points of its own for the field's response): 35 s on 16 vCPUs (AMD EPYC).", "r²SCAN DFPT Raman tensors and χ⁽²⁾ with their ground state (6 atoms, 160 k-points, 784-point k-mesh for the density and further k-points of its own for the field's response): 3.0 min on 16 vCPUs (AMD EPYC).", "Together these used 57 vCPU-minutes."]}}